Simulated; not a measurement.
{"formula": "ThPd2Ge2", "space_group": "I4/mmm", "property": "electric field gradients and quadrupole couplings", "method": {"name": "r²SCAN", "program": "our DFT code", "known_error": "In our tests on 74 crystals, 83 quadrupole couplings of various elements lay typically 10% from the measured ones, and within 25% four times in five, though small ones can be far off."}, "notes": ["The gradients are for atoms at rest. Vzz is the tensor's principal value of largest size. A coupling is the size of eQVzz/h, for the isotope's tabulated quadrupole moment Q (Stone, IAEA, INDC(NDS)-0833, 2021).", "Spin–orbit coupling is left out, which can move the gradients at and beside Th. In our tests it moved some heavy elements' by next to nothing, and Bi's in Bi₂Se₃ by over half.", "The gradient at Pd is what is left of large parts that cancel. In our repeats of gradients over 0.3 × 10²¹ V/m² that passed our other checks, our DFT code's and VASP's sizes differed by over a quarter at 3 of 36 sites of Pd and 12 of 55 of Pt.", "We haven't compared a gradient at Th with measurement, so the known error doesn't cover it."], "caution": "Some of these results are doubtful; see the notes after them.", "structure": {"cell": {"a": 4.317, "c": 10.161}, "sites": [["Th", "2a", 0, 0, 0], ["Pd", "4d", 0, 0.5, 0.25], ["Ge", "4e", 0, 0, 0.3789]], "relaxed_in": "r²SCAN", "starting_structure": "a calculated one from the Materials Project"}, "values": {"sites": {"Th": {"Vzz_1e21_V_per_m2": -2.2, "asymmetry": 0.0, "isotope": "229Th", "quadrupole_coupling_size_MHz": 166, "highest_NQR_line_MHz": 49.7}, "Pd": {"Vzz_1e21_V_per_m2": 0.64, "asymmetry": 0.0, "isotope": "105Pd", "quadrupole_coupling_size_MHz": 10.2, "highest_NQR_line_MHz": 3.06}, "Ge": {"Vzz_1e21_V_per_m2": 5.59, "asymmetry": 0.0, "Vzz_axis": "along c (towards a neighbouring Ge)", "isotope": "73Ge", "quadrupole_coupling_size_MHz": 26.5, "highest_NQR_line_MHz": 4.42}}}, "ground_state": {"method": "r²SCAN", "program": "our DFT code", "energy_above_hull_meV_per_atom": 0, "magnetic_order": "none"}, "notes_on_the_results": {"notes": ["By Löwdin's projections, Ge's p orbital along the axis of Vzz holds 0.89 electrons, and the two across it 1.05 each on average. These counts move charge from anions to cations, so they compare only between sites with like neighbours, and to about 0.03 electron. In our tests an imbalance of under 0.2 electron followed the gradient poorly.", "At Th and Pd, a coarser mesh of k-points may change the gradient by up to a quarter, or by 0.04 × 10²¹ V/m² where it is small.", "The remaining notes are on the crystal's structure and ground state.", "Learned potentials relaxed some other structures of this formula and put them higher, and DFT didn't calculate them, so one may still be lower."]}, "run_times": {"this_property": ["Our DFT code, r²SCAN single point with electric field gradients, 2 runs (5 atoms): 17 s (2,025 k-points) and 32 s (4,096 k-points) on 4 vCPUs (AMD EPYC).", "Our DFT code, r²SCAN single point (5 atoms, 972 k-points): 13 s on 4 vCPUs (AMD EPYC).", "Together these used 4.1 vCPU-minutes."]}}